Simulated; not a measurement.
{"film": "amorphous La₂Hf₂O₇", "guest": "Al", "charge": "+1", "method": "Plane-wave PAW DFT in our DFT code, at Γ, in fixed periodic cells with one added atom of the guest. Many starts were proposed by a learned potential, and r²SCAN found every structure here, with a cutoff of 330 eV, coarse grids and a held total spin. Energies are single points at those structures, with a free spin and the program's search for lower electronic states, in r²SCAN, r²SCAN+rVV10 and PBEsol at 570 eV, and in HSE06 and DD-PBE0 at 510 eV. (The cutoffs are smooth, and the program's warnings quote their upper ends, 10% higher.) Another method may prefer another site, spin or path than r²SCAN's. DD-PBE0 is PBE0 with 1/ε∞ of exact exchange, here 0.24. A full shell with a wide gap was tested for a magnetic state only in r²SCAN. There is no spin–orbit coupling, and no thermal or zero-point term. A cell's highest filled and lowest empty Kohn–Sham levels are given where they lie at the guest, shifted for its images, which can put them outside the gap.", "cells": "The film is modelled by 6 periodic cells, with no surface, which were chosen from 8 for a low energy and a wide gap. First the learned potential PET-MAD-S 1.6 quenched them from the melt at a median rate of about 80 K/ps, with springs to keep hot anions from pairing. r²SCAN, in an earlier build of our DFT code, then aged each by keeping whichever of over 100 local disturbances lowered it, and r²SCAN+rVV10 relaxed it to zero stress. This record uses 2 of them.", "check_against_measurements": "This film and charge haven't been checked. In the method's main check, which it missed, singly charged ions' barriers in SiO₂ and As₂Se₃ were about a quarter too low. Six looser comparisons were from 56% too low to 31% too high, and four disputed or doubtful measurements were missed by factors of 2 to 9.", "known_errors": "Cells' barriers scatter by a median 21% of their mean. A missed chain leaves a barrier too high, and a missed site too low. Searched twice as hard from another seed, 11 barriers under 2.8 eV moved by a mean of 7% (37% at worst). Higher ones are usually too high: 11 moved by a mean of 12% (39% at worst), mostly downwards. The RPA, at r²SCAN's structures, differed from 113 full shells' barriers by a mean of 4%, and VASP's r²SCAN from 14 barriers by 1%. In cells four times as large, 9 barriers at charge +1 moved by a mean of 1.4%, and 3 other saddles weren't found again. Real films have rarer and deeper traps, and other defects, than a few small cells do.", "film_alone": {"atoms_in_a_cell": {"Hf": 20, "La": 20, "O": 70}, "density_g_per_cm3": 7.73, "r²SCAN_permittivity_at_Γ_as_a_median_of_three_cells": {"static": 21.91, "optical": 4.13}, "gap_at_Γ_eV": {"r²SCAN": 4.1, "r²SCAN+rVV10": 4.03, "PBEsol": 3.6, "HSE06": 5.19, "DD-PBE0": 5.84}}, "definitions": "A cell's barrier is the highest top on the lowest chain of hops found that takes the guest from its lowest site to a site at least 10 Å away, and counts from the lowest site. The search, in r²SCAN, pulled the guest from the low sites in many directions, ran elastic bands between some of them, converged the saddles that mattered, and relaxed to both sides of each. The other methods were run only at the first site and r²SCAN's one or two highest tops, so they can miss their own highest. It's that atom's own barrier, with no field and no other defect. The charge is the whole cell's, and the barrier has no correction for its images. The film's strain energy is that of its atoms as they stand, with the guest taken away, over the untouched film. Its lasting change compares the last site with the first, each emptied and relaxed. Two of the film's atoms count as bonded up to 0.33 Å over their covalent radii's sum, unless both are Si, Ge, B or P and they share two or more N, O or C neighbours. A bond is listed as broken or made only if their distance also changes by over 0.5 Å, and a metal's contacts with metals, Si or Ge aren't listed.", "this_charge's_mean_energy_over_the_stablest_at_mid-gap_eV": {"r²SCAN": 2.83, "HSE06": 3.19}, "mean_barrier_eV": {"r²SCAN": 2.63, "r²SCAN+rVV10": 2.57, "PBEsol": 2.36, "HSE06": 2.67, "DD-PBE0": 2.68}, "methods_spread_percent_of_r²SCAN's": 12, "methods_agree_on_the_cells'_order": true, "rates": {"about": "log₁₀ of the rate a second of such a move, from each method's mean barrier, with an assumed prefactor of 10¹³ a second, no field, and the film and the charge unchanged. An error of 0.2 eV is 1.5 powers of ten at 400 °C.", "100 °C": {"r²SCAN": -22.5, "r²SCAN+rVV10": -21.7, "PBEsol": -18.9, "HSE06": -23.1, "DD-PBE0": -23.2, "r²SCAN's_slowest_and_fastest_cells": [-28.1, -16.9]}, "400 °C": {"r²SCAN": -6.7, "r²SCAN+rVV10": -6.2, "PBEsol": -4.7, "HSE06": -7.0, "DD-PBE0": -7.1, "r²SCAN's_slowest_and_fastest_cells": [-9.8, -3.6]}}, "by_cell": {"cell 1": {"search": "7 paths that a learned potential proposed, 282 pulls and 11 bands met 143 sites and 31 converged saddles, in 11,349 force calls, of which the last 3,757 gained little or nothing.", "barrier_eV": {"r²SCAN": 2.21, "r²SCAN+rVV10": 2.17, "PBEsol": 2.01, "HSE06": 2.32, "DD-PBE0": 2.34}, "r²SCAN": {"lowest_site": {"film's_bonds_changed": {"broken": {"Hf–O": 1, "La–O": 1}, "made": {"La–O": 3}}, "neighbours_Å": "O 1.72, O 1.75, O 1.77, O 1.78", "guest's_Bader_charge_e": 2.55, "cell's_moment_μB": 0, "film's_strain_energy_eV": 8.85, "atoms_within_3.6_Å_of_the_guest_xyz": "O -1.66 0.47 0.06; O 1.19 1.27 0.20; O 0.63 -0.94 1.36; O -0.02 -1.05 -1.44; Hf 2.49 0.21 1.66; La 1.50 -2.63 -0.48; La -0.37 3.20 0.27; La -2.36 -0.78 -2.18; La -0.91 -1.72 3.02"}, "highest_top": {"distance_from_the_lowest_site_Å": 0.6, "film's_bonds_changed_since_then": {"broken": {"La–O": 2}, "made": {"La–O": 1}}, "neighbours_Å": "O 1.70, O 1.73, O 1.73", "guest's_Bader_charge_e": 2.13, "cell's_moment_μB": 0.0, "guest's_Hirshfeld_moment_μB": 0.17, "film's_strain_energy_eV": 5.82, "atoms_within_3.6_Å_of_the_guest_xyz": "O -1.25 1.15 -0.02; O 0.97 -0.38 1.38; O 0.46 -0.49 -1.59; O 2.04 1.82 0.03; La 1.90 -2.19 -0.61; La -2.06 -0.33 -2.28; Hf 2.84 0.68 1.54; La -0.54 -1.20 3.09; O -2.84 -0.67 1.74; La -0.01 3.42 -0.01; Hf -3.13 1.22 0.88"}, "hops": [{"top_eV": 2.21, "neighbours_at_the_top_Å": "O 1.70, O 1.73, O 1.73", "next_site_eV": 1.44, "neighbours_there_Å": "O 1.77, O 1.82, O 1.82", "guest_moves_Å": 1.4, "film's_largest_move_Å": 0.9, "lesser_sites_passed": 1}, {"top_eV": 1.8, "neighbours_at_the_top_Å": "O 1.79, O 1.85, O 2.28, O 2.32, La 2.88", "next_site_eV": 1.06, "neighbours_there_Å": "O 1.80, O 1.85, O 1.86, La 2.92", "guest_moves_Å": 1.7, "film's_largest_move_Å": 1.1, "lesser_sites_passed": 2}, {"top_eV": 1.58, "neighbours_at_the_top_Å": "O 1.76, O 1.80, La 2.80, La 3.08", "next_site_eV": 0.5, "neighbours_there_Å": "O 1.82, O 1.83, O 1.86, Hf 3.55", "guest_moves_Å": 2.1, "film's_largest_move_Å": 1.0, "lesser_sites_passed": 1}, {"top_eV": 2.15, "neighbours_at_the_top_Å": "O 1.71, O 1.74, O 1.81, Hf 2.63", "next_site_eV": 0.6, "neighbours_there_Å": "O 1.78, O 1.79, O 1.84", "guest_moves_Å": 4.2, "film's_largest_move_Å": 3.0, "lesser_sites_passed": 3}, {"top_eV": 1.68, "neighbours_at_the_top_Å": "O 1.79, O 1.87, O 1.89, O 2.23", "next_site_eV": 0.39, "neighbours_there_Å": "O 1.78, O 1.81, O 1.84, O 1.87, O 2.12", "guest_moves_Å": 0.5, "film's_largest_move_Å": 2.6, "lesser_sites_passed": 3}, {"top_eV": 2.18, "neighbours_at_the_top_Å": "O 1.71, O 2.12, O 2.39, Hf 2.98, La 3.17", "next_site_eV": 1.79, "neighbours_there_Å": "O 1.74, O 1.81, O 1.89, La 2.98, Hf 3.44", "guest_moves_Å": 2.8, "film's_largest_move_Å": 1.0, "lesser_sites_passed": 2}], "film's_bonds_changed_at_the_end": {"broken": {"Hf–O": 3, "La–O": 11}, "made": {"Hf–O": 2, "La–O": 7}}, "lasting_change_in_the_film_eV": 0.74}}, "cell 2": {"search": "14 paths that a learned potential proposed, 515 pulls and 23 bands met 349 sites and 99 converged saddles, in 29,493 force calls, of which the last 2,578 gained little or nothing. It had gone on from a lower site that was found after it first ended.", "barrier_eV": {"r²SCAN": 3.04, "r²SCAN+rVV10": 2.98, "PBEsol": 2.7, "HSE06": 3.02, "DD-PBE0": 3.02}, "r²SCAN": {"lowest_site": {"film's_bonds_changed": {"broken": {"Hf–O": 2, "La–O": 18}, "made": {"Hf–O": 1, "La–O": 18}}, "neighbours_Å": "O 1.81, O 1.82, O 1.86, Hf 3.11, La 3.43", "guest's_Bader_charge_e": 1.54, "cell's_moment_μB": 0, "highest_filled_level": {"over_the_film's_valence_edge_eV": 2.33, "share_on_the_guest": 0.31}, "film's_strain_energy_eV": 4.26, "atoms_within_3.6_Å_of_the_guest_xyz": "O -1.80 -0.17 0.01; O 0.52 0.75 1.57; O 0.60 1.23 -1.26; O 2.68 -0.47 -0.36; Hf 0.89 -1.12 2.44; Hf 1.71 -2.55 -0.52; Hf 2.25 0.18 -2.21; O -1.11 -1.62 2.50; O 1.33 -1.75 -2.42; Hf -2.80 -0.46 1.81; O -1.42 0.51 -3.04; La -1.05 -1.97 -2.61; Hf -0.97 2.39 -2.28; O -0.20 -3.43 -0.83; O 1.49 -2.83 1.51"}, "highest_top": {"distance_from_the_lowest_site_Å": 2.7, "film's_bonds_changed_since_then": {"broken": {"La–O": 9}, "made": {"Hf–O": 3, "La–O": 12}}, "neighbours_Å": "O 1.70, O 1.83, La 2.87", "guest's_Bader_charge_e": 1.23, "cell's_moment_μB": 0, "highest_filled_level": {"over_the_film's_valence_edge_eV": 2.08, "share_on_the_guest": 0.48}, "film's_strain_energy_eV": 5.09, "atoms_within_3.6_Å_of_the_guest_xyz": "O -0.77 -1.10 1.04; O -0.25 1.67 0.72; La 2.22 1.80 -0.19; O 1.02 -2.29 -1.98; Hf -0.44 -3.03 1.01; La -2.60 1.93 -0.63; O 1.67 -2.77 0.90; O -0.67 -0.11 -3.33; La 0.42 1.01 3.35"}, "hops": [{"top_eV": 3.04, "neighbours_at_the_top_Å": "O 1.70, O 1.83, La 2.87", "next_site_eV": 1.3, "neighbours_there_Å": "O 1.77, O 1.87, O 1.91, O 2.00, La 2.95", "guest_moves_Å": 4.0, "film's_largest_move_Å": 0.7, "lesser_sites_passed": 4}, {"top_eV": 2.79, "neighbours_at_the_top_Å": "O 1.82, O 1.83, O 1.86, O 1.90, La 2.79", "next_site_eV": 1.68, "neighbours_there_Å": "O 1.78, O 1.80, O 1.86, La 2.94, Hf 2.98", "guest_moves_Å": 2.1, "film's_largest_move_Å": 1.8, "lesser_sites_passed": 3}, {"top_eV": 2.6, "neighbours_at_the_top_Å": "O 1.71, O 1.79, La 2.83", "next_site_eV": 1.13, "neighbours_there_Å": "O 1.82, O 1.83, O 1.93, La 3.69", "guest_moves_Å": 3.5, "film's_largest_move_Å": 2.2, "lesser_sites_passed": 1}, {"top_eV": 2.43, "neighbours_at_the_top_Å": "O 1.78, O 1.87, O 2.09, O 2.33, La 2.92", "next_site_eV": 0.68, "neighbours_there_Å": "O 1.82, O 1.86, O 1.88, La 2.99", "guest_moves_Å": 0.3, "film's_largest_move_Å": 1.5, "lesser_sites_passed": 5}, {"top_eV": 2.19, "neighbours_at_the_top_Å": "O 1.73, La 2.97", "next_site_eV": 1.51, "neighbours_there_Å": "O 1.78, O 1.83, La 3.07", "guest_moves_Å": 3.0, "film's_largest_move_Å": 0.8, "lesser_sites_passed": 1}, {"top_eV": 2.91, "neighbours_at_the_top_Å": "O 1.75, O 1.80, La 2.93", "next_site_eV": 1.8, "neighbours_there_Å": "O 1.72, O 1.73, O 1.75, O 1.76", "guest_moves_Å": 4.9, "film's_largest_move_Å": 1.3, "lesser_sites_passed": 4}], "film's_bonds_changed_at_the_end": {"broken": {"Hf–O": 3, "La–O": 22}, "made": {"Hf–O": 3, "La–O": 18}}, "lasting_change_in_the_film_eV": 0.1}}}, "doubts": ["Some of these results are doubtful; see the notes after them."], "notes_on_the_results": {"doubts": ["At the lowest site in cell 1, in r²SCAN, r²SCAN+rVV10, PBEsol, HSE06 and DD-PBE0, an electron lies in the film, away from the guest.", "At the highest top in cell 1, in r²SCAN, r²SCAN+rVV10, PBEsol, HSE06 and DD-PBE0, an electron lies in the film, away from the guest.", "In cell 1 the guest leaves the film damaged, so a lower way probably exists, which may be a collective one."]}, "run_times": ["further relaxations at one charge, in r²SCAN at the searches' cutoff, in our DFT code, 2 runs (111 atoms): 104 to 121 s each on one H100.", "a stretch of the search for hops, in r²SCAN at the searches' cutoff, in our DFT code, 8 runs (111 atoms): 526 to 1,025 s each on one H100.", "searches for saddles and their ends with a learned potential, and not DFT, 6 runs (111 atoms): 357 to 688 s each on one shared H100.", "saddles from proposed paths, in r²SCAN at the searches' cutoff, in our DFT code, 3 runs (111 atoms): 176 to 264 s each on one H100.", "single points in r²SCAN, with the search for lower states, in our DFT code, 9 runs (110 to 111 atoms): 130 to 2,990 s each on 8 vCPUs (AMD EPYC 9755).", "single points in r²SCAN, then r²SCAN+rVV10, then PBEsol, with the search for lower states, in our DFT code, 6 runs (111 atoms): 390 to 1,594 s each on 8 vCPUs (AMD EPYC 9755).", "single points in HSE06, then DD-PBE0, with the search for lower states, in our DFT code, 6 runs (111 atoms): 23 to 77 s each on one H100.", "relaxations of the film with the guest taken out, in r²SCAN at the searches' cutoff, in our DFT code, 3 runs (110 atoms): 427 to 827 s each on 4 vCPUs (AMD EPYC 9755).", "bands that could complete a lower chain, in r²SCAN at the searches' cutoff, in our DFT code, 3 runs (111 atoms): 44 to 88 s each on one H100."]}